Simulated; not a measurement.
{"formula": "Na2LiCeF8", "space_group": "P2/m", "property": "magnetic ground state among collinear orders", "method": {"name": "r²SCAN", "program": "dft", "known_error": "On insulators without a U in our tests, it told rightly whether a magnet has a net moment or is an antiferromagnet in 124 of 135, missed measured ordered moments by 0.4 μB on average, and gave an order to 9 of 22 that really have none. Its competing phases and elements may have used any of our builds. Put on one zero, their energies agreed within 0.13 meV per atom in nine of ten, but about one magnetic run in fifty ended in another state."}, "notes": ["The moments are spins alone, and a site's is that within a sphere whose radius is about 0.4 of its atom's shortest bond.", "A label such as F1 counts that element's sites, in the structure's order.", "Where the moments lie on non-metals, the gap in r²SCAN can be far narrower than a hybrid functional's."], "caution": "Some of these results are doubtful; see the notes after them.", "structure": {"cell": {"a": 5.461, "b": 3.956, "c": 7.368, "beta": 101.9}, "sites": [["Na", "2m", 0.4355, 0, 0.2465], ["Li", "1b", 0, 0.5, 0], ["Ce", "1f", 0, 0.5, 0.5], ["F", "2m", 0.1609, 0, 0.9627], ["F", "2m", 0.2287, 0, 0.4927], ["F", "2n", 0.1739, 0.5, 0.252], ["F", "2n", 0.3207, 0.5, 0.7292]], "relaxed_in": "r²SCAN", "starting_structure": "a calculated one from the Alexandria database"}, "values": {"magnetic_order": "antiferromagnetic", "kind_of_order_is_decided_in_this_method": false, "net_moment_μB_per_formula_unit": 0.0, "site_moments_μB": {"F1": [0.48, -0.48]}, "list_of_orders": [{"order": "the ground state's order (spins opposed in all of the F1–F1 pairs at 3.63 Å, all at 3.96 Å and none at 6.68 Å)", "energy_meV_per_magnetic_atom": -0.3}, {"order": "spins opposed in all of the F1–F1 pairs at 3.63 Å, all at 3.96 Å and all at 6.68 Å", "energy_meV_per_magnetic_atom": -0.3}, {"order": "spins opposed in all of the F1–F1 pairs at 3.63 Å, none at 3.96 Å and all at 6.68 Å", "energy_meV_per_magnetic_atom": -0.3}, {"order": "spins opposed in all of the F1–F1 pairs at 3.63 Å, none at 3.96 Å and none at 6.68 Å", "energy_meV_per_magnetic_atom": -0.3}, {"order": "parallel spins", "energy_meV_per_magnetic_atom": 0}]}, "ground_state": {"method": "r²SCAN", "program": "dft", "energy_above_hull_meV_per_atom": 56}, "notes_on_the_results": {"notes": ["By their coarse meshes of k-points, the list's energies can be several meV off.", "The lowest orders that were compared lie within 1 meV per magnetic atom of each other, so in this method the crystal would order only below about 10 K, if at all, unless other pairs of spins couple more strongly.", "The crystal's relaxation began in space group P-1 with 12 atoms in the primitive cell, and ended within 0.03 Å of the higher symmetry of space group P2/m.", "The magnetic order is undecided, since the lowest states are too close to rank with confidence. One of them has a net moment of 1.0 μB per formula unit, and the values are for another. Spins are parallel out to 1.95 Å, and opposed in all of the F1–F1 pairs at 3.63 Å and in all at 3.96 Å. The spins form alternating (1 −1 2) layers, 2.3 Å apart.", "This is the lowest state found from 17 collinear starts. The list's distances and energies, per magnetic atom, are from rougher runs with fewer k-points, on the structure relaxed from parallel spins. With the two compared states relaxed and with the full k-points, this state lies 0.3 meV per magnetic atom below parallel spins. The gap depends on the order: in r²SCAN and on the same k-points, another state, with a net moment of 1.0 μB per formula unit, has a gap that is 0.20 eV narrower. The list leaves out further states, from 0.0 up. The atoms that count as magnetic here are 1/4 of the F."]}}